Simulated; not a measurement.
{"formula": "FeO", "space_group": "C2/c", "property": "band gap and magnetic moments under pressure", "method": {"name": "r²SCAN+U (U = 2.5 eV on Fe), from cells of slightly less and more volume with the shape and atoms relaxed, at 0 K", "program": "dft", "known_error": "In our tests of r²SCAN on nine mostly stiff crystals without moments, the gap's dE/d ln V was on average 1.0 eV from the measured one and its dE/dP 7 meV per GPa, though a soft crystal's error per GPa can be many times that, and those tests say nothing of a magnet's slopes."}, "notes": ["The remaining notes are on the crystal's structure and ground state.", "In our tests on oxides, the gap in r²SCAN with a U missed measured ones by 0.5 eV on average, and was about as often too wide as too narrow.", "r²SCAN+U can choose the wrong magnetic order, or give one to a crystal that really has none.", "With a U, an order of the d orbitals can distort a crystal far more than it really does."], "caution": "The crystal's structure or ground state is in some doubt; see the notes after the results.", "structure": {"cell": {"a": 5.416, "b": 3.06, "c": 5.362, "beta": 112.07}, "sites": [["Fe", "4c", 0.25, 0.25, 0], ["O", "4e", 0, 0.2037, 0.25]], "relaxed_in": "r²SCAN+U (U = 2.5 eV on Fe)", "starting_structure": "a calculated one from the Materials Project"}, "values": {"gap_slope_with_pressure_meV_per_GPa": 26.9, "gap_slope_with_log_volume_eV": -4.27, "least_direct_gap_slope_with_log_volume_eV": -4.37, "log_moment_slope_with_log_volume": 0.1, "hydrostatic_bulk_modulus_GPa": 159}, "measured": ["Measured on FeO (wüstite, Fm-3m): bulk modulus 153 GPa (298 K, isothermal, K' fixed at 4).", "Measured on FeO (wustite, Fm-3m): bulk modulus 153 GPa (isothermal).", "Measured on FeO (cubic wustite, Fm-3m): bulk modulus 155 GPa (single crystal, 298 K, adiabatic, nonstoichiometric Fe_xO, ultrasonic)."], "ground_state": {"method": "r²SCAN+U", "program": "dft", "energy_above_hull_meV_per_atom": 10, "band_gap_eV": 1.79, "magnetic_order": "antiferromagnetic"}, "notes_on_the_results": {"notes": ["With 2% less and more volume (steps of 0.02 in ln V), and the shape and atoms relaxed, in the same magnetic order, the pressure changes by +3.34 and −3.02 GPa, which is a bulk modulus of 159 GPa. Each 1% of volume changes a by 0.29%, b by 0.27% and c by 0.51%, and the angles too.", "The r²SCAN+U gap changes by +89 meV when squeezed and by −82 meV when stretched, so dE/d ln V is −4.27 eV and dE/dP is 26.9 meV per GPa.", "The least direct gap changes by +91 meV when squeezed and by −84 meV when stretched, so its dE/d ln V is −4.37 eV and its dE/dP is 27.5 meV per GPa.", "The integral of the spin density's size, which is 1.88 μB per atom, changes by −0.19% when squeezed and by +0.19% when stretched, so d ln m/d ln V is 0.10.", "The remaining notes are on the crystal's structure and ground state.", "The crystal's relaxation began in space group C2/m with 4 atoms in the primitive cell, and didn't keep that symmetry.", "The lowest calculated mixture of competing phases rests on the fitted energy of Fe, with which that metal's compounds are usually off by 0.1 eV for each of its atoms, and seldom by over 0.3. Alloys and other metal-rich compounds of Fe are left out in r²SCAN+U, and one of them might lower the mixture."]}, "run_times": {"this_property": ["r²SCAN+U relaxation in a fixed cell, 9 runs (8 atoms, 432 k-points, spin-polarised): from 13 s (1 step) to 26 s (4 steps) on 16 vCPUs (AMD EPYC), summing to 3.3 min.", "r²SCAN+U single point with band energies, 3 runs (8 atoms, 432 k-points, bands at 177 k-points, spin-polarised): 12 to 14 s each on 16 vCPUs, summing to 40 s.", "Together these used 63 vCPU-minutes."]}}